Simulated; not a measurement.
{"formula": "MgGaSn4", "space_group": "P2_1/c", "property": "plasma frequency and Fermi velocity", "method": {"name": "r²SCAN", "program": "The DFT code and BoltzTraP2 26.3.1", "known_error": "In our tests on 28 metals, its plasma frequencies missed the measured ones by 13% in the median and were mostly too high, most of all in the magnets Fe and FeSn, at 1.7 and 2.6 times the measured."}, "notes": ["The sums over the Fermi surface are at 300 K, without spin–orbit coupling. The plasma frequency is Drude's, unscreened. All electrons are taken to have one mean free path λ, which isn't calculated. Correlations that make electrons heavier are left out.", "The remaining notes are on the crystal's structure and ground state.", "r²SCAN puts grey tin, the reference for Sn, about 0.1 eV per atom too far below white tin, the metal (against the real difference in Mehl et al., arXiv:2010.07168). So a metal's formation energy can be about 0.1 eV too high for each Sn atom, as our fit to measured intermetallics also finds, with a wide scatter. That changes its energy above the hull only where elemental Sn is a competing phase."], "caution": "Some of these results are doubtful; see the notes after them.", "structure": {"cell": {"a": 6.497, "b": 8.579, "c": 5.879, "beta": 112.27}, "sites": [["Mg", "2a", 0, 0, 0], ["Ga", "2b", 0.5, 0, 0], ["Sn", "4e", 0.1106, 0.1555, 0.578], ["Sn", "4e", 0.4011, 0.6642, -0.1228]], "relaxed_in": "r²SCAN", "starting_structure": "a calculated one from the Alexandria database"}, "values": {"plasma_frequency_eV": 5.79, "rms_fermi_velocity_1e5_m_per_s": 8.82, "resistivity_times_mean_free_path_1e-16_ohm_m2": 13.8, "lowest_plasma_frequency_eV": 4.76, "highest_plasma_frequency_eV": 6.85, "resistivity_times_mean_free_path_along_best_axis_1e-16_ohm_m2": 10.2, "resistivity_times_mean_free_path_along_worst_axis_1e-16_ohm_m2": 19.7}, "ground_state": {"method": "r²SCAN", "program": "dft", "energy_above_hull_meV_per_atom": 207, "magnetic_order": "none"}, "notes_on_the_results": {"notes": ["The plasma frequency is 6.85 eV at 4° from c, 5.57 along b and 4.76 at 4° from the normal to the bc plane, with a root mean square of 5.79. On their own k-mesh, these sums have 0.42 states per eV and atom at the Fermi level.", "The resistivity times λ is 10.2 × 10⁻¹⁶ Ω m² at 4° from c, 14.4 along b and 19.7 at 4° from the normal to the bc plane, with a harmonic mean of 13.8.", "A check of the slopes at some points suggests that the interpolation makes the plasma frequency about 4% too low.", "The remaining notes are on the crystal's structure and ground state.", "The crystal's relaxation moved far from the starting structure."]}, "run_times": {"this_property": ["r²SCAN single point with band energies, 18 runs (12 atoms, 168 k-points): from 12 s (bands at 87 k-points) to 78 s (bands at 1,884 k-points) on 16 vCPUs, summing to 13 min.", "BoltzTraP2, band interpolation and Boltzmann transport, 4 runs (12 atoms): from 8 s (7 bands, 87 irreducible k-points) to 26 s (9 bands, 1,470 irreducible k-points) on 4 vCPUs (AMD EPYC), summing to 59 s.", "BoltzTraP2, band interpolation and Boltzmann transport, 2 runs (12 atoms, 9 bands): 50 s (4,133 irreducible k-points) and 7.2 min (11,304 irreducible k-points) on 32 vCPUs.", "Together these used 7.9 vCPU-hours."]}}